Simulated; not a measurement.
{"subject": "A step of wet etching: the W–O bond of WO₂(OH)–OWO₂OH, attacked in water by H₃O⁺ (hydrolysis), with 6 further water molecules", "context": "The cluster is a free molecule that stands for one site of WO₃, as on the metal in an oxidising bath, with no lattice to hold it. A metal starts with at most four neighbours here, fewer than it has in many solids, and so may react far more easily than its film. Its levels include its uptake of water, which is taken to be fast, so they aren't like for like with a nonmetal's. It can take up only the case's own few waters, which it shares with any second metal, so it may still have too few. The etchant is met in acid baths. Clusters and etchants are crossed systematically, so this needn't be a workable etch, and one step's rate isn't a film's etch rate.", "cluster_smiles": "[O]=[W](=[O])([OH])[O:2][W:1](=[O])(=[O])[OH]", "etchant_smiles": "[OH3+:3]", "numbered_atoms": "1 is the centre, 2 leaves it, and 3 or an atom like it attacks. Protons on N, O, S and halogens are free to move, so the names are of the starting forms.", "total_charge": 1, "method": {"search": "A learned potential (OrbMol-v2), with a correction for the solvent that we fitted to DFT, searched at random for the complexes, intermediates and saddles, with protons passing directly or by way of the other molecules. It kept only paths on which the named etchant breaks the named bond, though a water may bind the centre too, and which leave the cluster's other bonds whole. So an attack by another of the molecules, on another bond or on a capping group may be faster. It also left out structures with a further bridge to a metal, which can be much lower. Most of that search ran on a quicker network that we taught to copy the potential, which then refined the lowest. A second search tried more of the waters on each metal, and other ways of sharing them and their protons, at the minima and saddles of the likelier paths, and a third did so again at those that then seemed to decide the barrier. DFT converged those that seemed clearly lower, and ωB97M-V chose among them. B3LYP-D4 binds each of a metal's ligands about 10 kJ/mol more weakly than ωB97M-V. That, and its liking for H₃O⁺, were then allowed for in choosing those forms, the paths and the side wells. All structures are closed shells, so no path by way of radicals, or of the solid's own electrons and holes, was searched.", "structures_and_vibrations": "B3LYP-D4 in PySCF, in a C-PCM continuum of water with SMD's radii (but at least 2 Å for metals), then converged the lowest candidates, followed each saddle downhill to both its ends by relaxations in short steps, and gave the vibrations, by differences of its forces. Its basis is def2-SVP on H to F, and def2-TZVP on heavier atoms without the main groups' f functions, with diffuse functions on N, chalcogens and halogens. Every structure, vibration and energy here is from DFT or beyond. ", "energies": "Final energies are single points by PySCF, in the def2-TZVPD basis with density fitting, in SMD's continuum of water at 25 °C, with SMD18's radii for Br and I and at least 2 Å for each metal. Elements past Kr have def2's scalar-relativistic core potentials, and there is no other relativity, no spin–orbit coupling and no counterpoise correction. The second continuum is C-PCM, with 1.2 times the van der Waals radii (1.32 Å for H, and at least 2.4 Å for metals) and no surface tensions. The values in a vacuum are on the same structures. There most ions with two or more negative charges don't bind their last electrons, which only the basis holds in. CCSD(T) is a composite estimate of its basis limit in a vacuum, with ωB97M-V's solvation energy added: Hartree–Fock in quadruple zeta, MP2's correlation extrapolated from triple and quadruple zeta (both by PySCF), and Psi4's DLPNO-CCSD(T) less its local MP2 in triple zeta, with its normal cut-offs, but for a tight one on pairs and looser ones on triples. The bases are jun-cc-pV(n+d)Z for H, B to F and Al to Cl, cc-pwCVnZ for the d block, and aug-cc-pwCVnZ less its highest diffuse shell for the heavier p block, with core potentials from Cu on. The d block's outer cores and the heavier p block's d shells are correlated, and other cores are frozen. On 14 small reactions of ours, the local approximation was 0.014 eV (0.6% of their mean size) from canonical CCSD(T) on average, and at most 0.04 eV (3%), and bound every complex a little too weakly.", "charges_and_bond_orders": "Charges, Wiberg's bond orders (both in intrinsic atomic orbitals) and frontier levels are ωB97M-V's in SMD. Atoms are numbered by their lines in that point's own structure, and angles are in degrees.", "free_energies": "A free energy adds to each method's energy the zero-point and thermal terms of a rigid rotor and harmonic oscillator, with Grimme's free-rotor entropy for soft modes, at 1 mol/L. Each state is the lowest arrangement that was found for it, with no symmetry number or entropy of conformers, so values are for one bond. Changes of conformer and of hydrogen bonds, the moves of protons away from an intermediate's centre or within the reactants' and products' complexes, and a metal's uptake of water are all taken to be fast.", "barriers_and_rates": "The barrier is the largest rise in free energy along the path, from the separate reactants, their complex, or any intermediate that is reached before that rise's top. B3LYP-D4, with estimated thermal terms, judges which minima off the path are so reached. But where such a minimum seemed deep enough to raise the barrier, and its way in lay within about 30 kJ/mol of that top, ωB97M-V at 25 °C settles it for all methods. Every method's barrier is along the path that is lowest by ωB97M-V, which needn't be its own lowest. Rates are Eyring's, with no tunnelling or recrossing. The continuum is that of pure water at 25 °C at every temperature, which is a rough stand-in for a hot or concentrated bath, and its own entropy is counted in the energy. Bringing molecules together costs a gas's entropy here, so a barrier from the separate reactants probably grows too fast with temperature, by roughly 15 kJ/mol in 100 K, and these rates give no reliable activation energy."}, "known_errors": "These calculations missed their check against measurements, in every method. On 31 measured rates of molecules in water, ωB97M-V's barriers are 13 kJ/mol (17%) off on average, which is over a hundredfold in rate. It orders 49 of 53 clearly different pairs of molecules' rates rightly, but its differences are about as far off as the measured ones are large. Against 19 etch rates of Si, Ge and their compounds, each taken as one site's barrier, it's 27 kJ/mol (30%) off, and orders only 16 of 21 clear pairs rightly, so it doesn't predict selectivities. Its 22 activation energies are 30 kJ/mol (51%) too low on average. No molecule tested an oxidation, fluoride's attack on Si, or any bond of Si or Ge but Si–O, and nothing tested HfO₂, ZrO₂, a low-k film or any III–V compound but AlN. For metals, ωB97M-V's barriers are 15 kJ/mol (29%) too low on average for eight exchanges on dissolved Al and Ga. Against nine etch rates of metals' oxides they are 44 (54%) too low, and order only 8 of 14 clear pairs rightly. Water's own path also runs in such a bath, so a barrier above water's doesn't mean that this etchant slows the step. In our own tests, three new searches in place of the one, with an earlier and less thorough way of following them up, moved 102 barriers by 4 kJ/mol (6%) on average, 13 of them by over 10, and by at most 26. Converging and vibrating the structures again in a triple-zeta basis on every atom moved 21 smaller cases' barriers by 1.2 kJ/mol (1.4%) on average, and by at most 4. The forces leave out the grid's response. Adding it, on a finer grid, moved 34 structures' free energies by 0.3 kJ/mol on average (0.4% of a typical barrier), and by at most 3.", "separate_reactants": {"about": "The zero of every level is the cluster alone at 1 mol/L, and the etchant together with its waters at 1 mol/L, each in the continuum. Its metal has taken up no more water there, so the other levels include any that it then binds. The etchant's waters are arranged as in a further search, for forms with fewer hydrogen bonds, whose softer vibrations lower the free energy. ", "cluster": {"centre": "W6", "centre's_charge": 2.16, "centre's_neighbours": [{"atoms": "W6–O5", "group": "O(W), which leaves", "length_ang": 1.892, "bond_order": 0.8, "charge": -0.81, "hydrogen_bonds_accepted": 0}, {"atoms": "W6–O7", "group": "OH", "length_ang": 1.877, "bond_order": 0.91, "charge": -0.78, "hydrogen_bonds_accepted": 0, "angle_from_the_leaving_atom": 113}, {"atoms": "W6–O8", "group": "O", "length_ang": 1.726, "bond_order": 1.68, "charge": -0.71, "hydrogen_bonds_accepted": 0, "angle_from_the_leaving_atom": 110}, {"atoms": "W6–O9", "group": "O", "length_ang": 1.725, "bond_order": 1.69, "charge": -0.71, "hydrogen_bonds_accepted": 0, "angle_from_the_leaving_atom": 109}], "highest_filled_eV": -11.31, "lowest_empty_eV": 0.129, "imaginary_modes_counted_as_real_per_cm": ["20i"]}, "etchant_with_its_waters": {"molecules": "H₃O⁺ + 6 H₂O", "highest_filled_eV": -11.662, "imaginary_modes_counted_as_real_per_cm": ["61i", "9i"]}}, "mechanism": "hydrolysis, in which the metal's uptake of water isn't counted as a step of its own", "lowest_path_found": [{"point": "the reactants' complex", "molecules": "W₂H₁₁O₁₁⁺ + 3 H₂O", "free_energy_at_25_C_kJ_per_mol": {"ωB97M-V": -48.4, "PBE0-D3(BJ)": -30.0, "r²SCAN-D4": -54.2, "LC-ωPBE-D3(BJ)": -49.3, "ωB97M-V in C-PCM": -87.9}, "energy_without_thermal_terms_by_ωB97M-V_kJ_per_mol": -150.7, "centre": "W6", "centre's_charge": 2.08, "centre's_neighbours": [{"atoms": "W6–O5", "group": "O(W), which leaves", "length_ang": 1.959, "bond_order": 0.64, "charge": -0.79, "hydrogen_bonds_accepted": 0}, {"atoms": "W6–O7", "group": "O", "length_ang": 1.747, "bond_order": 1.58, "charge": -0.72, "hydrogen_bonds_accepted": 1, "angle_from_the_leaving_atom": 95}, {"atoms": "W6–O8", "group": "OH₂", "length_ang": 2.261, "bond_order": 0.26, "charge": -0.73, "hydrogen_bonds_accepted": 0, "angle_from_the_leaving_atom": 76}, {"atoms": "W6–O9", "group": "O", "length_ang": 1.74, "bond_order": 1.63, "charge": -0.69, "hydrogen_bonds_accepted": 1, "angle_from_the_leaving_atom": 98}, {"atoms": "W6–O12", "group": "OH₂", "length_ang": 2.318, "bond_order": 0.23, "charge": -0.75, "hydrogen_bonds_accepted": 0, "angle_from_the_leaving_atom": 82}, {"atoms": "W6–O14", "group": "OH", "length_ang": 1.923, "bond_order": 0.82, "charge": -0.81, "hydrogen_bonds_accepted": 0, "angle_from_the_leaving_atom": 153}]}, {"point": "saddle 1", "what": "Between the two ends of its descents, W6–O5 breaks.", "unstable_mode_per_cm": "37i", "that_mode_mostly_changes": ["O5–W6"], "free_energy_at_25_C_kJ_per_mol": {"ωB97M-V": 0.7, "PBE0-D3(BJ)": 20.6, "r²SCAN-D4": 0.2, "LC-ωPBE-D3(BJ)": 3.3, "ωB97M-V in C-PCM": -23.7}, "energy_without_thermal_terms_by_ωB97M-V_kJ_per_mol": -101.5, "centre": "W6", "centre's_charge": 2.1, "centre's_neighbours": [{"atoms": "W6–O5", "group": "O(W), which leaves", "length_ang": 2.963, "bond_order": 0.05, "charge": -0.69, "hydrogen_bonds_accepted": 1}, {"atoms": "W6–O7", "group": "O", "length_ang": 1.747, "bond_order": 1.58, "charge": -0.69, "hydrogen_bonds_accepted": 1, "angle_from_the_leaving_atom": 79}, {"atoms": "W6–O8", "group": "O", "length_ang": 1.723, "bond_order": 1.72, "charge": -0.68, "hydrogen_bonds_accepted": 0, "angle_from_the_leaving_atom": 175}, {"atoms": "W6–O9", "group": "OH", "length_ang": 1.913, "bond_order": 0.82, "charge": -0.81, "hydrogen_bonds_accepted": 0, "angle_from_the_leaving_atom": 72}, {"atoms": "W6–O11", "group": "OH₂", "length_ang": 2.266, "bond_order": 0.27, "charge": -0.74, "hydrogen_bonds_accepted": 0, "angle_from_the_leaving_atom": 84}, {"atoms": "W6–O14", "group": "OH", "length_ang": 1.949, "bond_order": 0.71, "charge": -0.8, "hydrogen_bonds_accepted": 1, "angle_from_the_leaving_atom": 75}]}, {"point": "the products' complex", "molecules": "WH₆O₆ + WH₇O₆⁺ + 2 H₂O", "free_energy_at_25_C_kJ_per_mol": {"ωB97M-V": -19.1, "PBE0-D3(BJ)": 2.5, "r²SCAN-D4": -19.2, "LC-ωPBE-D3(BJ)": -18.7, "ωB97M-V in C-PCM": -50.9}, "energy_without_thermal_terms_by_ωB97M-V_kJ_per_mol": -117.3, "centre": "W6", "centre's_charge": 2.08, "centre's_neighbours": [{"atoms": "W6–O5", "group": "OH(W), which leaves", "length_ang": 4.061, "bond_order": 0, "charge": -0.81, "hydrogen_bonds_accepted": 1}, {"atoms": "W6–O7", "group": "OH", "length_ang": 1.903, "bond_order": 0.87, "charge": -0.78, "hydrogen_bonds_accepted": 0}, {"atoms": "W6–O8", "group": "O", "length_ang": 1.729, "bond_order": 1.73, "charge": -0.66, "hydrogen_bonds_accepted": 0}, {"atoms": "W6–O9", "group": "O", "length_ang": 1.741, "bond_order": 1.61, "charge": -0.69, "hydrogen_bonds_accepted": 1}, {"atoms": "W6–O11", "group": "OH₂", "length_ang": 2.216, "bond_order": 0.3, "charge": -0.75, "hydrogen_bonds_accepted": 0}, {"atoms": "W6–O14", "group": "OH₂", "length_ang": 2.256, "bond_order": 0.27, "charge": -0.73, "hydrogen_bonds_accepted": 0}, {"atoms": "W6–O15", "group": "OH₂", "length_ang": 2.128, "bond_order": 0.4, "charge": -0.7, "hydrogen_bonds_accepted": 0}]}], "barrier": {"at_25_C_kJ_per_mol": {"ωB97M-V": 49.1, "PBE0-D3(BJ)": 50.6, "r²SCAN-D4": 54.4, "LC-ωPBE-D3(BJ)": 52.6, "ωB97M-V in C-PCM": 64.2}, "range_over_the_methods_kJ_per_mol": 15.1, "that_range_as_percent_of_ωB97M-V's_barrier": 31, "by_ωB97M-V_it_runs": "from the reactants' complex to saddle 1", "its_parts_by_ωB97M-V_kJ_per_mol": {"energy_in_a_vacuum": 71.3, "the_continuum": -22.0, "zero_point_energy": 1.5, "thermal_enthalpy": -0.7, "minus_T_times_entropy": -0.9}, "the_same_rise_by_the_structures'_B3LYP-D4_kJ_per_mol": 49.7}, "rates": [{"celsius": 25, "barrier_by_ωB97M-V_kJ_per_mol": 49.1, "log10_of_the_rate_per_second_with_1_mol_per_L_of_etchant": {"ωB97M-V": 4.2, "PBE0-D3(BJ)": 3.9, "r²SCAN-D4": 3.3, "LC-ωPBE-D3(BJ)": 3.6, "ωB97M-V in C-PCM": 1.5}}, {"celsius": 80, "barrier_by_ωB97M-V_kJ_per_mol": 49.3, "log10_of_the_rate_per_second_with_1_mol_per_L_of_etchant": {"ωB97M-V": 5.6, "PBE0-D3(BJ)": 5.4, "r²SCAN-D4": 4.8, "LC-ωPBE-D3(BJ)": 5.1, "ωB97M-V in C-PCM": 3.3}}, {"celsius": 160, "barrier_by_ωB97M-V_kJ_per_mol": 49.9, "log10_of_the_rate_per_second_with_1_mol_per_L_of_etchant": {"ωB97M-V": 6.9, "PBE0-D3(BJ)": 6.1, "r²SCAN-D4": 6.3, "LC-ωPBE-D3(BJ)": 6.5, "ωB97M-V in C-PCM": 5.1}}], "net_reaction": {"about": "That bond's reaction with the neutral reagent, between separate molecules in the continuum with no explicit water, each at 1 mol/L but for water, which is pure. Against eight measured equilibria, ωB97M-V's net reactions are 28 kJ/mol (109%) too favourable for the four in which HF replaces a borate's OH, and 6 (47%) off on average for the rest.", "smiles": "O + [O]=[W](=[O])([OH])[O][W](=[O])(=[O])[OH] >> [O]=[W](=[O])([OH])[OH] + [O]=[W](=[O])([OH])[OH]", "free_energy_at_25_C_kJ_per_mol": {"ωB97M-V": 1.2, "PBE0-D3(BJ)": 3.6, "r²SCAN-D4": 1.2, "LC-ωPBE-D3(BJ)": 4.3, "CCSD(T)": 12.2, "ωB97M-V in C-PCM": -3.8}, "energy_without_thermal_terms_by_ωB97M-V_kJ_per_mol": 19.2}, "starts_in_the_search": 10241, "series": ["MO₂(OH)–OMO₂OH, in which what changes is the element M", "WO₂(OH)–OWO₂OH with each etchant"], "structures_ang": {"the separate cluster": ["O -0.228 2.588 -0.839", "W -0.956 1.049 -1.123", "O -0.570 0.574 -2.736", "O -2.811 1.260 -0.918", "O -0.239 -0.227 0.076", "W 1.154 -0.671 1.278", "O 2.332 -1.953 0.576", "O 2.083 0.738 1.639", "O 0.449 -1.233 2.748", "H -3.438 0.774 -1.482", "H 2.223 -2.899 0.780"], "the reactants' complex": ["O 2.515 -1.348 0.258", "W 1.775 -0.151 -0.740", "O 2.692 1.360 -0.196", "O 2.775 -0.500 -2.336", "O 0.210 0.206 0.196", "W -1.335 1.306 0.686", "O -1.555 2.000 -0.902", "O -1.171 -0.168 2.393", "O -0.490 2.551 1.560", "O 1.631 3.668 0.150", "O 0.702 1.236 -2.282", "O -2.489 -0.542 -0.107", "O 0.548 -2.221 2.151", "O -3.057 1.582 1.498", "O -1.064 -2.799 0.058", "O 0.410 -1.559 -1.720", "H 2.488 -0.186 -3.208", "H 1.290 4.062 -0.668", "H -1.995 -0.516 2.769", "H -0.524 -0.924 2.335", "H 0.832 3.413 0.666", "H -0.127 1.643 -1.934", "H 1.237 1.962 -2.642", "H -2.035 -1.422 -0.016", "H -2.714 -0.455 -1.047", "H 1.368 -1.980 1.673", "H 0.819 -2.750 2.917", "H -3.784 0.994 1.237", "H 2.289 2.300 -0.121", "H -1.398 -3.701 -0.063", "H -0.516 -2.789 0.881", "H 0.832 -2.169 -2.347", "H -0.163 -2.104 -1.097"], "saddle 1": ["O 1.472 2.256 0.950", "W -0.059 1.722 0.361", "O 0.918 0.409 -1.021", "O 0.266 3.105 -1.395", "O -0.483 0.358 1.362", "W -1.635 -2.252 0.561", "O -2.696 -1.154 -0.287", "O -2.237 -3.827 0.207", "O -2.240 -1.863 2.333", "O 3.226 -0.275 -0.018", "O 0.131 -3.104 1.696", "O -1.008 2.005 -3.486", "O -1.238 3.048 1.048", "O -0.127 -1.979 -0.644", "O -1.709 1.201 -1.012", "O 1.747 -1.084 2.203", "H -0.100 2.826 -2.275", "H -1.869 -2.303 3.114", "H 3.618 -1.041 -0.465", "H 2.844 -0.628 0.820", "H -0.064 -3.643 2.481", "H 1.198 3.339 -1.539", "H 0.815 -2.422 1.971", "H -1.617 2.508 -4.050", "H -0.514 1.421 -4.085", "H -0.961 3.979 1.066", "H 1.865 0.204 -0.725", "H 0.642 -2.564 -0.543", "H -1.605 1.318 -1.988", "H 2.076 -0.947 3.105", "H -2.130 0.319 -0.825", "H 1.010 -0.445 2.082", "H 0.466 -0.486 -1.002"], "the products' complex": ["O -1.732 3.139 0.302", "W -1.072 2.097 -0.909", "O 0.662 2.219 -0.687", "O -1.343 3.251 -2.436", "O -1.373 0.375 -0.022", "W 2.057 -1.683 -0.722", "O 3.937 -1.457 -0.533", "O 2.067 -3.348 -1.185", "O 1.693 -0.787 -2.170", "O -0.588 0.618 -2.623", "O 1.918 0.187 0.459", "O 0.888 -0.426 2.841", "O -1.772 0.252 2.646", "O 2.036 -2.373 1.426", "O -0.031 -1.733 -0.315", "O -3.189 1.465 -1.632", "H -1.090 2.910 -3.309", "H -1.603 0.409 0.942", "H -1.279 -0.023 -2.853", "H 0.246 0.099 -2.493", "H 4.294 -0.558 -0.438", "H 1.481 0.958 0.003", "H 1.548 0.142 1.381", "H 1.255 -0.122 3.685", "H -0.078 -0.218 2.859", "H 1.721 -3.283 1.553", "H -2.434 -0.401 2.926", "H 1.558 -1.799 2.086", "H -0.568 -0.851 -0.216", "H -2.013 1.073 3.105", "H -0.339 -2.348 0.371", "H -3.418 0.531 -1.497", "H -3.436 1.685 -2.546"]}, "run_times": ["search by a learned potential (OrbMol-v2) plus a model of solvation (33 atoms): 616 s on 32 vCPUs (Intel Xeon).", "convergence of saddles, with the descents to their ends, by B3LYP-D4 in C-PCM water, in PySCF, 2 runs (33 atoms): 1,389 to 1,457 s each on 16 vCPUs (AMD EPYC, Intel Xeon).", "relaxation of the lowest candidates by B3LYP-D4 in C-PCM water, in PySCF, 5 runs (33 atoms): 341 to 1,108 s each on 16 vCPUs (AMD EPYC, Intel Xeon).", "search by a learned potential (OrbMol-v2) plus a model of solvation, 5 runs (11 to 33 atoms): 97 to 1,066 s each on 16 vCPUs (AMD EPYC).", "vibrations by B3LYP-D4 in C-PCM water, in PySCF, 3 runs (33 atoms): 1,325 to 1,642 s each on 32 vCPUs (AMD EPYC, Intel Xeon).", "def2-TZVPD single points in PySCF, in four functionals in SMD water, and in ωB97M-V also in C-PCM and a vacuum, 5 runs (33 atoms): 1,563 to 2,028 s each on 8 vCPUs (AMD EPYC, Intel Xeon).", "relaxation of the lowest candidates by B3LYP-D4 in C-PCM water, in PySCF (11 atoms): 675 s on 8 vCPUs (Intel Xeon).", "vibrations by B3LYP-D4 in C-PCM water, in PySCF, 2 runs (11 to 22 atoms): 156 to 265 s each on 16 vCPUs (AMD EPYC).", "relaxation of the lowest candidates by B3LYP-D4 in C-PCM water, in PySCF, 3 runs (3 to 22 atoms): 17 to 239 s each on 4 vCPUs (AMD EPYC).", "search by a learned potential (OrbMol-v2) plus a model of solvation, 2 runs (3 to 7 atoms): 10 to 144 s each on 4 vCPUs (AMD EPYC).", "vibrations by B3LYP-D4 in C-PCM water, in PySCF, 2 runs (3 to 7 atoms): 7 to 67 s each on 4 vCPUs (AMD EPYC).", "def2-TZVPD single points in PySCF, in four functionals in SMD water, and in ωB97M-V also in C-PCM and a vacuum, 4 runs (3 to 22 atoms): 18 to 511 s each on 4 vCPUs (AMD EPYC, Intel Xeon)."]}